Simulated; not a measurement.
{"formula": "CoSnO3", "space_group": "R3c", "property": "spontaneous polarisation and its reversal", "method": {"name": "r²SCAN+U (U = 2.3 eV on Co), by the Berry phase along a path from a relaxed non-polar structure, at 0 K", "program": "The DFT code, with our own scripts for that structure, the path, the branch and the barrier", "known_error": "In our tests on 22 ferroelectric phases, the polarisation at 0 K was typically 28% from the one measured at finite temperature and usually too high, by half or more in all five with barriers under 5 meV per atom. At worst it was 6.6 times the measured one in SrBi₂Ta₂O₉ and 3.5 times in Sn₂P₂S₆, or 1.9 and 2.3 times other published values, which we took up only after seeing those misses. No measurement tests the barrier or the field."}, "notes": ["The polarisation is the change from the reference, a non-polar structure halfway to the reversed crystal, on the one branch that the Berry phase follows over 6 points of a path from there to the crystal, which are interpolated and not relaxed. It is the charge that this route carries, and one that moves other atoms, or turns whole molecules, can give another size or the opposite sign.", "The shifts of the crystal's sites run from the reference to the crystal, and are measured from the mean of the O atoms.", "The reference is the top of the path. Another route could be easier.", "References were sought only in the crystal's primitive cell. An antipolar order that needs a larger cell wasn't tried, and could lie far lower, even below the crystal.", "Where a cation has a lone pair, as Pb, Bi and Sn can, r²SCAN can greatly overstate the polar distortion, as it did in PbTiO₃ and Sn₂P₂S₆.", "The values leave out spin–orbit coupling.", "The remaining notes are on the crystal's structure and ground state.", "In our tests on oxides, the gap in r²SCAN with a U missed measured ones by 0.5 eV on average, and was about as often too wide as too narrow.", "r²SCAN+U can choose the wrong magnetic order, or give one to a crystal that really has none."], "caution": "Some of these results are doubtful; see the notes after them.", "structure": {"cell": {"a": 5.285, "c": 13.996}, "sites": [["Co", "6a", 0, 0, 0], ["Sn", "6a", 0, 0, 0.2128], ["O", "18b", 0.0382, 0.3601, 0.2796]], "relaxed_in": "r²SCAN+U (U = 2.3 eV on Co)", "starting_structure": "a calculated one from the Alexandria database"}, "values": {"spontaneous_polarisation_μC_per_cm2": 67.7, "switching_barrier_upper_bound_meV_per_atom": 86.6, "polar_well_depth_upper_bound_meV_per_atom": null, "ideal_switching_field_upper_bound_MV_per_cm": null, "its_components_along_the_axes_μC_per_cm2": {"c": 67.7}, "quanta_between_branches_μC_per_cm2": {"c": 199}, "shifts_along_the_polarisation_Å": {"Co": 0.75, "Sn": 0.23, "O": 0.0}, "reference_band_gap_eV": 1.7, "reference_energy_above_the_crystal_meV_per_atom": null, "reference_structure": {"space_group": "R-3c", "cell": {"a": 5.322, "c": 14.115}, "sites": [["Co", "6a", 0, 0, 0.25], ["Sn", "6b", 0, 0, 0], ["O", "18e", 0.3642, 0, 0.25]]}}, "ground_state": {"method": "r²SCAN+U", "program": "dft", "energy_above_hull_meV_per_atom": 11, "magnetic_order": "antiferromagnetic"}, "notes_on_the_results": {"notes": ["Those differ slightly, which adds to the error of any difference between the runs, and can by itself fail a check.", "Relaxed with its symmetry held, the reference came out 86.6 meV per atom above the crystal. It is given with its own axes, origin and order of sites.", "The ideal field, which is too unsure to be given as a value, came out as 25.0 MV/cm, from the path's steepest slope of the energy against the polarisation, with the whole crystal turning over at once. Real crystals switch at far lower fields, by moving the walls between domains, if they don't break down first.", "The path has a gap at every point that was calculated.", "Another reference, in space group R-3c, lies 260 meV per atom above the crystal. Its unrelaxed path's barrier is 260 meV per atom. By that route the polarisation would be 131 μC/cm² along −c, since other atoms end in other places, and so more or less charge is carried across the crystal.", "With a U this crystal's electrons have several states, which weren't searched again in the reference. That could therefore lie lower, so its energy, the well's depth and the field aren't given as values. Where a reference slides back into the crystal, it is relaxed again from a symmetric filling of the orbitals, which can leave it tens of meV per atom too high."]}, "run_times": {"this_property": ["r²SCAN+U relaxation (10 atoms, 108 k-points, spin-polarised, 5 steps): 22 s on 4 vCPUs (AMD EPYC).", "r²SCAN+U relaxation, 2 runs (10 atoms, spin-polarised): 9 s (196 k-points, 2 steps) and 14 s (108 k-points, 7 steps) on 16 vCPUs (AMD EPYC).", "r²SCAN+U single point, 2 runs (10 atoms, 7×7×7 k-mesh, spin-polarised): 18 to 34 s each on 4 vCPUs (AMD EPYC).", "r²SCAN+U single point with band energies, 3 runs (10 atoms, 7×7×7 k-mesh, spin-polarised): from 7 s (bands at 12 k-points) to 19 s (bands at 91 k-points) on 16 vCPUs (AMD EPYC), summing to 40 s.", "r²SCAN+U single point with band energies, 2 runs (10 atoms, 7×7×7 k-mesh, spin-polarised): 34 s (bands at 7 k-points) and 35 s (bands at 10 k-points) on 4 vCPUs (AMD EPYC).", "r²SCAN+U single point with Berry-phase polarisation (10 atoms, 7×7×7 k-mesh, spin-polarised): 98 s on 4 vCPUs (AMD EPYC).", "r²SCAN+U single point with Berry-phase polarisation, 11 runs (10 atoms, 7×7×7 k-mesh, spin-polarised): 21 to 39 s each on 4 vCPUs (AMD EPYC), summing to 5.9 min.", "Together these used 57 vCPU-minutes."]}}